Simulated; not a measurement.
{"formula": "NiRh6Pd", "space_group": "C2/m", "property": "orbital make-up of the electronic states", "method": {"name": "r²SCAN, with Löwdin's projections of the states", "program": "our DFT code", "known_error": "In our tests on 61 crystals, our DFT code and VASP agreed within 0.05 eV on a centre and 1 point on a share nine times in ten, but another choice of orbitals often changes a share by 10 to 60% of itself, and typically moves a centre by 0.1 eV, or by 0.3 for an early metal's d and 0.7 for a metal's p."}, "notes": ["Our DFT code projects the states on free atoms' orbitals, made orthogonal by Löwdin's method, and our own script averages over energy, so counts and shares are approximate.", "A shell's centre is the mean energy of the middle 80% of its filled states, over all its element's atoms, and its marks are the means around their 10% and 90% points. Its count includes its share of the bonds, so a formally empty shell has one too.", "Energies are from the Fermi level, and states are counted down to −12 eV. A shell may have gaps between its marks, so its centre is a mean and needn't be a level. Weight in a distant band can pull a mark far out, and the centre too.", "Densities of states are of both spins, and are converged to about 5%, except beside narrow peaks and in dips. Those at the Fermi level are averaged over about 0.1 eV, so beside a steep edge they take in its tail.", "The rest of the states lies in shells that aren't named, such as most elements' outer s, or in no orbital, as between the atoms. Most metals' empty p shells aren't projected on, so their neighbours' counts and shares take in part of that weight.", "The remaining notes are on the crystal's structure and ground state.", "r²SCAN can give a metal moments that are too large, or that the real one lacks, and can choose the wrong order."], "structure": {"cell": {"a": 8.472, "b": 3.78, "c": 7.573, "beta": 116.55}, "sites": [["Ni", "2a", 0, 0, 0], ["Rh", "4i", 0.2469, 0, 0.3684], ["Rh", "4i", 0.2519, 0, 0.8799], ["Rh", "4i", 0.4988, 0, 0.7574], ["Pd", "2c", 0, 0, 0.5]], "relaxed_in": "r²SCAN", "starting_structure": "a calculated one from the Alexandria database"}, "values": {"filled_shells": {"Ni 3d": {"electrons_per_atom": 8.7, "centre_eV": -2.22, "lower_mark_eV": -4.3, "upper_mark_eV": -0.6}, "Rh 4d": {"electrons_per_atom": 8.2, "centre_eV": -2.96, "lower_mark_eV": -5.3, "upper_mark_eV": -0.6}, "Pd 4d": {"electrons_per_atom": 9.1, "centre_eV": -3.46, "lower_mark_eV": -5.5, "upper_mark_eV": -0.9}}, "states_at_the_fermi_level_per_eV_per_atom": 1.19, "mean_states_per_eV_per_atom_in_ranges_from_the_fermi_level": {"−1.5 to 0 eV": 1.46, "−0.3 to 0 eV": 1.37, "0 to 0.3 eV": 1.26, "0 to 1.5 eV": 0.93}, "shares_at_the_fermi_level_percent": {"Rh 4d": 73, "Ni 3d": 13, "Pd 4d": 9, "the rest": 5}, "states_at_the_fermi_level_per_eV_per_atom_of_its_element": {"Ni 3d": 1.23, "Rh 4d": 1.16, "Pd 4d": 0.89}}, "ground_state": {"method": "r²SCAN", "program": "our DFT code", "energy_above_hull_meV_per_atom": 54, "magnetic_order": "ferromagnetic"}, "notes_on_the_results": {"notes": ["Within 1.5 eV of the Fermi level the density of states, per eV and atom and averaged over about 0.1 eV, is highest (1.64) at −1.20 eV. Within 1.5 eV of the Fermi level it is lowest (0.25) at the upper end of that range."]}, "run_times": {"this_property": ["Our DFT code, r²SCAN single point with density of states (8 atoms, 11×11×11 k-mesh, 20×20×20 k-mesh for the density of states, spin-polarised): 3.7 min on 16 vCPUs (AMD EPYC)."]}}